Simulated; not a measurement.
{"formula": "Fe4Pd5", "space_group": "P6_3/mcm", "property": "plasma frequency and Fermi velocity", "method": {"name": "r²SCAN", "program": "The DFT code and BoltzTraP2 26.3.1", "known_error": "In our tests on 28 metals, its plasma frequencies missed the measured ones by 13% in the median and were mostly too high, most of all in the magnets Fe and FeSn, at 1.7 and 2.6 times the measured."}, "notes": ["BoltzTraP2 interpolated the bands from 468 irreducible k-points. The sums over the Fermi surface are at 300 K, without spin–orbit coupling. The plasma frequency is Drude's, unscreened. All electrons are taken to have one mean free path λ, which isn't calculated. Correlations that make electrons heavier are left out.", "These are the figures of the magnetic order that is given, and can change much with that order.", "The remaining notes are on the crystal's structure and ground state.", "r²SCAN puts the magnetic metals Cr, Fe and Co too low in energy beside many of their compounds, so one that has been made can seem unstable, most of all where that element is among its competing phases.", "r²SCAN can give a metal moments that are too large, or that the real one lacks, and can choose the wrong order."], "caution": "The crystal's structure or ground state is in some doubt; see the notes after the results.", "values": {"plasma_frequency_eV": 4.61, "rms_fermi_velocity_1e5_m_per_s": 4.09, "resistivity_times_mean_free_path_1e-16_ohm_m2": 13.2, "lowest_plasma_frequency_eV": 4.34, "highest_plasma_frequency_eV": 5.1, "resistivity_times_mean_free_path_along_best_axis_1e-16_ohm_m2": 9.33, "resistivity_times_mean_free_path_along_worst_axis_1e-16_ohm_m2": 16.7, "spin_polarisation_of_current_percent": 62}, "structure": {"cell": {"a": 7.493, "c": 5.222}, "sites": [["Fe", "2b", 0, 0, 0], ["Fe", "6g", 0.3361, 0, 0.25], ["Pd", "4d", "1/3", "2/3", 0], ["Pd", "6g", 0.6751, 0, 0.25]], "relaxed_in": "r²SCAN", "starting_structure": "a calculated one from the Alexandria database"}, "ground_state": {"method": "r²SCAN", "program": "dft", "energy_above_hull_meV_per_atom": 75, "magnetic_order": "ferromagnetic"}, "notes_on_the_results": {"notes": ["The plasma frequency is 4.34 eV in the ab plane and 5.10 along c, with a root mean square of 4.61.", "The resistivity times λ is 16.7 × 10⁻¹⁶ Ω m² in the ab plane and 9.33 along c, with a harmonic mean of 13.2.", "The mean plasma frequency is 4.14 eV for the majority spin and 2.02 eV for the minority spin, which add in squares. In these sums the two spins have 0.13 and 0.56 states per eV and atom, with root-mean-square velocities of 8.52 and 1.98 × 10⁵ m/s. With one relaxation time, the current's spin polarisation is 62%, in favour of the majority spin.", "The remaining notes are on the crystal's structure and ground state.", "Another structure of this formula, one from Alexandria in space group I4/mmm, lies 32 meV per atom below the crystal."]}, "run_times": {"this_property": ["r²SCAN single point with band energies, 12 runs (18 atoms, 490 k-points, spin-polarised): from 50 s (bands at 40 k-points) to 1.8 min (bands at 160 k-points) on 16 vCPUs, summing to 15 min.", "BoltzTraP2, band interpolation and Boltzmann transport, 4 runs (18 atoms): from 38 s (26 bands, 40 irreducible k-points) to 54 s (27 bands, 200 irreducible k-points) on 4 vCPUs (AMD EPYC), summing to 3.1 min.", "Together these used 4.3 vCPU-hours."]}}